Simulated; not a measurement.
{"formula": "GdVO2(SeO3)2", "space_group": "P2_1/m", "property": "a calculation that gave no result", "of": {"calculation": "magnetocrystalline anisotropy", "settings": {"functional": "r2SCAN", "self-consistent": true}}, "method": {"name": "magnetocrystalline anisotropy, for the crystal as relaxed in r²SCAN", "program": "dft"}, "notes": ["The remaining notes are on the crystal's structure and ground state.", "The gap in r²SCAN is typically 20 to 30% too narrow, by our tests.", "r²SCAN can choose the wrong magnetic order, or give one to a crystal that really has none."], "caution": "The crystal's structure or ground state is in some doubt; see the notes after the results.", "structure": {"cell": {"a": 6.742, "b": 6.965, "c": 13.589, "beta": 90.87}, "sites": [["Gd", "2e", 0.0782, 0.25, 0.0671], ["Gd", "2e", 0.6291, 0.25, 0.8624], ["V", "4f", 0.3785, 0.0089, 0.6182], ["Se", "2e", 0.0347, 0.25, 0.3485], ["Se", "2e", 0.1108, 0.25, 0.8393], ["Se", "2e", 0.55, 0.25, 0.1338], ["Se", "2e", 0.795, 0.25, 0.5929], ["O", "2e", 0.3087, 0.25, 0.5776], ["O", "2e", 0.3078, 0.25, 0.9178], ["O", "2e", 0.5761, 0.25, 0.3853], ["O", "2e", 0.7118, 0.25, 0.0384], ["O", "2e", 0.7955, 0.25, 0.7159], ["O", "2e", 0.9835, 0.25, 0.2281], ["O", "4f", 0.0245, 0.577, 0.1003], ["O", "4f", 0.0988, 0.5543, 0.6106], ["O", "4f", 0.3587, 0.5552, 0.4338], ["O", "4f", 0.3825, 0.0743, 0.1029], ["O", "4f", 0.4202, 0.0576, 0.733]], "relaxed_in": "r²SCAN", "starting_structure": "a measured one from the Crystallography Open Database"}, "ground_state": {"method": "r²SCAN", "program": "dft", "energy_above_hull_meV_per_atom": 0, "magnetic_order": "ferromagnetic", "kind_of_order_is_decided_in_this_method": false}, "notes_on_the_results": {"notes": ["The anisotropy is not settled, since the spins' response to spin–orbit coupling comes out unstable. An unstable response may be the method's fault, or the calculated collinear order may be no minimum.", "The remaining notes are on the crystal's structure and ground state.", "The magnetic order is undecided, since the lowest states are too close to rank with confidence."]}, "run_times": {"this_calculation": ["r²SCAN single point with force-theorem magnetic anisotropy, stopped by an error, 3 runs (48 atoms, 18 k-points, spin-polarised): 3.0 to 5.6 min each on 16 vCPUs (Intel Xeon), summing to 12 min."]}}